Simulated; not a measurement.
{"formula": "LaSc5Ir4", "space_group": "P4/mmm", "property": "relaxed structure and formation energy", "method": {"name": "r²SCAN", "program": "our DFT code", "known_error": "On alloys and other crystals with few anions or none in our tests, it missed measured formation enthalpies by 0.05 eV per atom and volumes by 1.5% on average. Its competing phases and elements may have used any of our builds. Put on one zero, their energies agreed within 0.13 meV per atom in nine of ten, but about one magnetic run in fifty ended in another state."}, "notes": ["A learned potential took the relaxation's first steps, and DFT finished it. No distortion of lower symmetry was looked for, except any that an order of spins or orbitals brings, so the crystal may be unstable against one.", "The values with spin–orbit coupling rest on a further run, with no atom moved. All the others leave it out. In our tests on six compounds, our DFT code and VASP differed by 0.01 eV per atom on average in the coupling's effect on the formation energy.", "The hull is built from a list of measured and predicted phases of these elements, in the same method. Most of those were relaxed by a learned potential and then loosely by DFT, which in a few left the potential's cell as it was.", "In our tests the cohesive energies of 22 transition metals missed by 0.4 eV per atom on average, and a compound carries its elements' errors in proportion.", "The states at the Fermi level are averaged over about 0.1 eV.", "A label such as Sc1 counts that element's sites, in the structure's order.", "The formation energy is relative to double hcp La, hcp Sc (ferromagnetic in r²SCAN, unlike the real metal; the moments lower that metal by about 40 meV per Sc atom) and fcc Ir.", "Our list of phases has no other structure of this formula, so none was compared."], "values": {"formation_energy_eV_per_atom": -0.896, "energy_above_hull_meV_per_atom": 41, "cohesive_energy_eV_per_atom": 6.15, "band_gap_eV": 0.0, "states_at_fermi_level_per_eV_per_atom": 0.33, "unenhanced_sommerfeld_coefficient_mJ_per_K2_per_mol_of_atoms": 0.77, "density_g_per_cm3": 9.75, "volume_Å3_per_atom": 19.29, "magnetic_order": "none", "formation_energy_with_spin_orbit_eV_per_atom": -0.882, "band_gap_with_spin_orbit_eV": 0.0, "states_at_fermi_level_with_spin_orbit_per_eV_per_atom": 0.32, "dimensions_of_bonding": 3, "is_polar": false, "nearest_neighbours_Å": {"Sc–Ir": 2.74, "La–La": 3.21}, "neighbours": {"La": "4 La at 3.21 Å and 8 Sc at 3.69 Å [distorted cuboctahedron]", "Sc1": "8 Ir at 2.79 Å and 6 Sc (4 at 3.21 and 2 at 3.24 Å)", "Sc2": "4 Ir at 2.74 Å, 5 Sc (4 at 3.21 and 1 at 3.23 Å) and 4 La at 3.69 Å", "Sc3": "8 Ir (4 at 2.78 and 4 at 2.82 Å) and 6 Sc (4 at 3.21, 1 at 3.23 and 1 at 3.24 Å)", "Ir1": "8 Sc (4 at 2.74 and 4 at 2.82 Å) and 5 Ir (4 at 3.21 and 1 at 3.30 Å)", "Ir2": "8 Sc (4 at 2.78 and 4 at 2.79 Å) and 6 Ir (4 at 3.21, 1 at 3.26 and 1 at 3.30 Å)"}, "lowest_mixture_of_other_formulas": [{"formula": "ScIr", "space_group": "Pm-3m", "share_of_atoms": 0.551, "formation_energy_eV_per_atom": -1.122, "structure_is_from": "the Materials Project"}, {"formula": "Sc11Ir4", "space_group": "Fm-3m", "share_of_atoms": 0.306, "formation_energy_eV_per_atom": -0.746, "structure_is_from": "the Materials Project"}, {"formula": "La7Ir3", "space_group": "P6_3mc", "share_of_atoms": 0.143, "formation_energy_eV_per_atom": -0.635, "structure_is_from": "the Materials Project"}], "energy_above_that_mixture_meV_per_atom": 41}, "structure": {"cell": {"a": 3.205, "c": 18.775}, "sites": [["La", "1a", 0, 0, 0], ["Sc", "1d", 0.5, 0.5, 0.5], ["Sc", "2h", 0.5, 0.5, 0.1553], ["Sc", "2h", 0.5, 0.5, 0.3272], ["Ir", "2g", 0, 0, 0.2377], ["Ir", "2g", 0, 0, 0.4132]], "relaxed_in": "r²SCAN", "before_relaxation": {"source": "a calculated one from the Alexandria database", "space_group": "P4/mmm", "cell": {"a": 3.241, "c": 18.447}, "sites": [["La", "1a", 0, 0, 0], ["Sc", "1d", 0.5, 0.5, 0.5], ["Sc", "2h", 0.5, 0.5, 0.151], ["Sc", "2h", 0.5, 0.5, 0.3242], ["Ir", "2g", 0, 0, 0.2339], ["Ir", "2g", 0, 0, 0.4118]]}}, "notes_on_the_results": {"notes": ["No lower state came from starting with parallel or opposed spins."]}, "run_times": {"relaxation_and_ground_state": ["The learned potential PET-MAD, first guess at the structure, which DFT may not use (10 atoms): 8 s on 4 vCPUs (Intel Xeon).", "Our DFT code, r²SCAN single point, 9 runs: from 10 s (10 atoms, 162 k-points, light settings) to 34 s (20 atoms, 81 k-points, spin-polarised, light settings) on 4 vCPUs (AMD EPYC), summing to 2.8 min.", "Our DFT code, r²SCAN single point, 3 runs (20 atoms, spin-polarised, light settings): from 14 s (98 k-points) to 19 s (128 k-points) on 16 vCPUs (AMD EPYC), summing to 49 s.", "Our DFT code, r²SCAN relaxation (10 atoms, 196 k-points, 5 steps): 31 s on 4 vCPUs (AMD EPYC).", "Our DFT code, r²SCAN relaxation (10 atoms, 484 k-points, 5 steps): 20 s on 16 vCPUs (AMD EPYC).", "Our DFT code, r²SCAN single point with band energies (10 atoms, 288 k-points, bands at 145 k-points): 10 s on 16 vCPUs (AMD EPYC).", "Our DFT code, r²SCAN single point with density of states (10 atoms, 98 k-points, 784-point k-mesh for the density of states): 22 s on 4 vCPUs (AMD EPYC).", "Our DFT code, r²SCAN+SOC single point with density of states (10 atoms, 98 k-points, 784-point k-mesh for the density of states): 29 s on 16 vCPUs (AMD EPYC).", "Together these used 44 vCPU-minutes."]}}